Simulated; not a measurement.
{"formula": "LaMg2NbN4", "space_group": "Pmn2_1", "property": "point defect", "of": {"defect": "C on N's site", "site": ["N", "2a", 0, 0.1352, 0.5322]}, "method": {"name": "r²SCAN supercell at one k-point, searched from several starting structures in PBEsol, relaxed in VASP, given its energies by single points in our DFT code, corrected for its size, and set against HSE06's band edges", "program": "VASP 6.6.1 for the supercells' structures, with our DFT code for their energies, our DFT code for the band edges and the permittivity, and pydefect 0.10.1 for the correction", "known_error": "Twenty-four acceptors' levels were 0.26 eV from measured ones on average, and mostly too deep; formation energies were 0.5 eV off for Schottky and Frenkel pairs, nearly all in halides, and a like calculation of neutral oxygen vacancies was 0.8 eV off. All those tests but the oxygen vacancies' had VASP's energies for the supercells, and not our DFT code's. The cells weren't relaxed again in our DFT code, which would usually change the energies only slightly. A capture's relaxation and emission peak are more sensitive to that."}, "notes": ["The remaining notes are on the crystal's structure and ground state.", "The gap in r²SCAN is typically 20 to 30% too narrow, by our tests."], "caution": "Some of these results are doubtful; see the notes after them.", "structure": {"cell": {"a": 7.4, "b": 5.938, "c": 5.465}, "sites": [["La", "2a", 0, 0.1776, 0], ["Mg", "4b", 0.2493, 0.3316, 0.4846], ["Nb", "2a", 0, 0.8056, 0.4797], ["N", "2a", 0, 0.1352, 0.5322], ["N", "2a", 0, 0.786, 0.1245], ["N", "4b", 0.2162, 0.6608, 0.6055]], "relaxed_in": "r²SCAN", "starting_structure": "a calculated one from the Alexandria database"}, "values": {"host_band_gap_eV": 3.5, "stable_charges": null, "transition_levels": [{"charges": "+3/0", "above_valence_band_eV": null, "below_conduction_band_eV": null}, {"charges": "0/-1", "above_valence_band_eV": 1.5, "below_conduction_band_eV": 2.0}], "formation_energy_with_fermi_level_at_valence_band_top_eV": {"+3": null, "+2": null, "+1": null, "0": 1.85, "-1": 3.35}, "formation_energy_with_fermi_level_in_mid_gap_eV": 1.6, "growth_for_these_energies": {"favours_the_defect": "most", "chemical_potentials_from_elements_at_0_K_eV": {"C": 0.0, "N": -1.86}, "in_equilibrium_with": ["the phases into which the crystal would decompose, in its place", "elemental C", "solid Mg₂NbN₃ from the Materials Project", "solid Nb₆C₅ from the Materials Project", "solid Mg₃N₂ from the Materials Project"]}, "unpaired_electrons": {"+3": null, "0": 1, "-1": 0}, "capture_of_a_carrier": {"charge_before": 0, "captures": "electron", "zero_phonon_line_eV": 2.0, "relaxation_energy_eV": 0.44, "mean_phonon_energy_meV": 67, "huang_rhys_factor": null, "classical_barrier_to_nonradiative_capture_eV": null, "emission_peak_if_radiative_eV": 1.56, "emission_width_at_300_K_eV": 0.44}}, "ground_state": {"method": "r²SCAN", "program": "our DFT code", "energy_above_hull_meV_per_atom": 10, "magnetic_order": "none"}, "notes_on_the_results": {"notes": ["Charges from +3 to −1 were calculated, in a supercell of 64 atoms whose images lie 10.9 Å apart. There, at one mean-value k-point, away from Γ, VASP relaxed 18 defect structures with PBEsol, and then, with r²SCAN, the best at each charge that the defect held. A relaxation stops, often at its first step in the second functional, once it is predicted to gain under 4 meV more in the first or 8 meV in the second, and that gain is counted. One that runs out of steps may have up to 50 meV left. The size correction (after Kumagai and Oba) uses a static permittivity of 11.6 to 15.5 by axis. Of three sites it is on the one that is lowest at a charge of −1, by 0.33 and 0.53 eV in PBEsol. Its other charges were started only there, and on another site its levels may differ.", "Aligned by the mean electrostatic potential, HSE06's valence-band top lies 0.52 eV below r²SCAN's, and its conduction-band bottom 0.13 eV above r²SCAN's, whose gap is 2.85 eV with the supercell's settings. Unless it is said below, a deep level stays put while those edges move, so its depth changes by that edge's shift.", "The formation energies and levels are from single points in our DFT code with r²SCAN, at the same k-point, on the structures that VASP relaxed: the perfect cell's and the defect's at charges of +3, +2, +1, 0 and −1, and also as the trapped hole distorts it. The elements' energies are our DFT code's too, as the chemical potentials are. The structures, the spins, the orbitals that decide which states count and the relaxation that follows a capture are VASP's. So are r²SCAN's own gap and band edges above.", "At a charge of −1, it has 1 Nb at 2.01 Å, 2 Mg at 2.24 Å and 2 La at 2.61 to 2.76 Å, where N had 1 Nb at 1.98 Å, 2 Mg at 2.20 Å and 2 La at 2.57 to 2.92 Å. At a charge of 0, with one unpaired electron and 50% of the atoms' spin on one C, it has 1 Nb at 2.08 Å, 2 Mg at 2.27 Å and 2 La at 2.58 to 2.87 Å, where N had 1 Nb at 1.98 Å, 2 Mg at 2.20 Å and 2 La at 2.57 to 2.92 Å. At a charge of +3, it has 1 N at 1.29 Å, where N had 1 Nb at 1.98 Å, 2 Mg at 2.20 Å and 1 La at 2.57 Å (of which 1 La is now 2.83 Å away, 2 Mg are now 2.42 Å away and 1 Nb is now 2.28 Å away), and one N atom has moved 1.6 Å towards the defect's site.", "These energies put the crystal 10 meV per atom above its competing phases of other formulas, which is within the functional's error, so it is taken as level with them, which narrows the chemical potentials' range or fixes them.", "At a charge of 0 the defect can capture an electron from the conduction-band bottom, which frees 2.00 eV. The atoms then move, by 1.4 amu^½ Å in mass-weighted distance, and give 0.44 eV to phonons, so the emission peaks at 1.56 eV. Of that relaxation, 0.19 eV is the correction for the cell's size, mostly for the ions' polarisation beyond it. The motion and its forces are only those within the cell. By the forces that set off that motion, the phonons' mean energy is 67 meV. That makes the band 0.40 eV wide at half its height in the cold, and 0.44 eV at 300 K. The classical barrier to capture and the Huang–Rhys factor are too sensitive to the small forces that were left on the initial structure to be given. Any error in HSE06's gap passes into these energies. Stiff modes rule the phonons' mean energy, so a Huang–Rhys factor made from it would be a lower bound. In our tests in GaN, this method's emission peaks were 0.15 to 0.9 eV too low.", "Much of the conduction-band bottom lies on La, whose 4f levels r²SCAN misplaces, so the defect's levels are less sure than usual.", "Where this defect's charge is +3 or +2, an atom has left its site, or a carrier lies some way off, so the defect has no clear centre. The size correction's point charge is then put at whichever of several places, among the defect's parts, makes the correction largest. One point charge describes so extended a defect only roughly, so those energies and their levels are less sure.", "N₂ is taken as no richer than at 1000 K and 1 bar, and all else is at 0 K. With the Fermi level near enough to the valence-band top, or less than 0.15 eV below the conduction-band bottom, its energy is below zero, so it would form until it had pushed the Fermi level back.", "The size correction reaches 1.5 eV, so the energy at a charge of +3 is less sure. Only the nearest neighbours are listed, so longer bonds may be left out. HSE06 often makes so wide a gap too narrow, by a few tenths of an eV or, in the widest, by over 2 eV, so levels may lie further from one edge or both than is given, and one just inside the true gap may be missed. The edges' error also passes into the formation energies of charged states, and of those with a shallow or localised carrier.", "With two or more holes, this defect may have a lower structure than the search found, since the atoms around it can then bond or move in more ways than were tried. So the values that this is likeliest to change aren't given, and the others are for the structures that were found."]}, "run_times": {"this_property": ["Our DFT code, r²SCAN single point (16 atoms, 36 k-points): 10 s on 4 vCPUs (AMD EPYC).", "Our DFT code, HSE06 single point with band energies (16 atoms, 54 k-points, bands at 2 k-points): 1.7 min on 16 vCPUs (Intel Xeon).", "Our DFT code, r²SCAN single point with band energies (16 atoms, 72 k-points, bands at 4 k-points): 28 s on 4 vCPUs (Intel Xeon).", "Our DFT code, r²SCAN DFPT Γ-point phonons, permittivity and Born charges with their ground state (16 atoms, 36 k-points, further k-points of its own for the field's response): 41 s on 16 vCPUs (Intel Xeon).", "pydefect, finite-size charge corrections, 29 runs: 2 to 5 s each on 4 vCPUs, summing to 83 s.", "Our DFT code, r²SCAN single point, 7 runs (64 atoms, 1 k-point): from 24 s to 86 s (spin-polarised, charged cell) on 4 vCPUs (Intel Xeon), summing to 6.4 min.", "Our DFT code, r²SCAN single point with band energies (16 atoms, 72 k-points, bands at 14 k-points): 14 s on 4 vCPUs (Intel Xeon).", "Its runs, timed or not, include those on the perfect crystal, and any on an element, but not those behind its hull of competing phases."]}}